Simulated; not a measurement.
{"material": "amorphous Si₀.₆Mg₀.₄O₁.₆ on Si", "family": "amorphous insulators on silicon, germanium and other cubic channels", "design": {"channel": "Si", "host": "Si", "guest": "Mg", "share": 0.4, "nitrogen": 0}, "what": "one cell of amorphous Si₀.₆Mg₀.₄O₁.₆", "formula": "Mg18O72Si27", "method": "Quenched from the melt with the learned potential PET-MAD, which also gave the vibrations, and relaxed with its cell in r²SCAN (our DFT code). The gap with vibrations is from one snapshot, so its difference from the gap at rest is noisy. A gap is at Γ. It passes over one filled level for every 20 anions, and up to as many empty ones that are spread over fewer than ten atoms. The optical permittivity is from r²SCAN in VASP.", "check_against_measurements": {"summary": "This method failed its check, against internal photoemission from one group on 12 channels and photoemission from seven groups on silicon. Between channels, a change in the insulator's conduction edge over the channel's valence edge was 0.68 eV off (root mean square), where 0.5 was allowed and predicting no change gives 0.70. A change of insulator was 0.69 eV off for electrons, against 0.64, and 0.87 for holes, against 0.92. Without silica, both were about twice as far off as predicting no change. Against internal photoemission, the conduction edges of insulators other than silica lay 0.5 eV too low on silicon, on average, and 0.5 eV too high on germanium. Barriers for holes were 0.7 eV too high on average, and Al₂O₃'s and HfO₂'s on silicon 0.9 to 2.3 eV too high. Nine of the alloy channels weren't compared, SiGe among them. The channel's gap, which the barrier for electrons subtracts, is unchecked, as are the density, the permittivity and the bonds.", "properties": {}}, "caveats": ["By our own rule, a cell is partly crystallised if its cations' strongest Bragg peak is over half a perfect crystal's. Glassy ones have 0.15 to 0.4 of it, and some lie between.", "The hybrid's gaps of these glasses can miss those of real films by about 2 eV either way. Silica's is 9.9 eV against a measured 8.9 (Afanas'ev and Stesmans, 2000)."], "quench_ps": 13.8, "partly_crystallised": false, "density_g_cm3": 2.335, "optical_permittivity_zz": 2.24, "gap_ev": {"r2scan": 4.343, "hse06": 5.429, "dielectric_dependent_pbe0": 8.141, "dielectric_dependent_pbe0_with_vibrations": 7.664}, "cations": {"Mg": {"anions_around": 4.333, "median_bond_angstrom": 2.012}, "Si": {"anions_around": 4.0, "median_bond_angstrom": 1.625}}, "largest_force_left_ev_angstrom": 0.01, "structure_from_learned_potential": {"lattice_angstrom": [[11.952, 0.0, 0.0], [0.0, 11.952, 0.0], [0.0, 0.0, 11.952]], "sites_fractional": [["Mg", 0.3287, 0.8838, 0.5396], ["O", 0.7333, 0.6184, 0.5366], ["Mg", 0.1749, 0.5125, 0.7397], ["O", 0.9332, 0.5294, 0.4655], ["O", 0.1524, 0.835, 0.0806], ["O", 0.4641, 0.7937, 0.1888], ["O", 0.4634, 0.4551, 0.165], ["Si", 0.0493, 0.4904, 0.9569], ["O", 0.392, 0.0267, 0.5334], ["Mg", 0.4668, 0.6252, 0.2082], ["O", 0.6297, 0.2926, 0.5372], ["O", 0.1148, 0.0218, 0.1982], ["O", 0.5248, 0.9656, 0.9679], ["O", 0.6329, 0.3416, 0.7397], ["Si", 0.7736, 0.0101, 0.1442], ["O", 0.8338, 0.8158, 0.5333], ["O", 0.0742, 0.5598, 0.8482], ["O", 0.8089, 0.4679, 0.7943], ["O", 0.1707, 0.8648, 0.4828], ["O", 0.6364, 0.607, 0.1866], ["O", 0.1881, 0.2306, 0.1575], ["O", 0.4098, 0.2412, 0.2271], ["O", 0.2851, 0.614, 0.2619], ["O", 0.6175, 0.798, 0.4611], ["O", 0.9021, 0.0156, 0.6925], ["Mg", 0.4055, 0.4505, 0.7834], ["Si", 0.4372, 0.3663, 0.2654], ["O", 0.2584, 0.1884, 0.9149], ["Mg", 0.0046, 0.9022, 0.0141], ["Si", 0.8008, 0.5121, 0.4858], ["Si", 0.3842, 0.0957, 0.6483], ["O", 0.5495, 0.3803, 0.3411], ["Si", 0.5976, 0.0801, 0.9643], ["O", 0.8211, 0.0952, 0.2444], ["O", 0.1367, 0.5064, 0.3945], ["O", 0.4505, 0.2269, 0.4492], ["Si", 0.9929, 0.1603, 0.4357], ["Si", 0.7966, 0.4482, 0.9326], ["O", 0.6537, 0.1902, 0.3459], ["O", 0.6638, 0.1163, 0.8519], ["O", 0.0818, 0.6649, 0.5446], ["Mg", 0.3419, 0.3258, 0.5169], ["Mg", 0.8067, 0.1173, 0.7857], ["O", 0.4957, 0.1768, 0.9775], ["Si", 0.7665, 0.3719, 0.7106], ["O", 0.6858, 0.7571, 0.0263], ["O", 0.3674, 0.5983, 0.0454], ["O", 0.2589, 0.385, 0.7981], ["Si", 0.7192, 0.6406, 0.0728], ["O", 0.2575, 0.7584, 0.6313], ["Mg", 0.3915, 0.1141, 0.3518], ["O", 0.2293, 0.1072, 0.352], ["O", 0.0456, 0.8413, 0.6699], ["Mg", 0.1637, 0.3767, 0.1034], ["Si", 0.7718, 0.1263, 0.3651], ["Si", 0.5025, 0.72, 0.4512], ["Si", 0.2155, 0.9419, 0.1348], ["Si", 0.3398, 0.6488, 0.6087], ["Mg", 0.1369, 0.9633, 0.3662], ["O", 0.3109, 0.3741, 0.0457], ["O", 0.0996, 0.3547, 0.9467], ["Si", 0.574, 0.2716, 0.416], ["Si", 0.5452, 0.2952, 0.6432], ["Mg", 0.3411, 0.2076, 0.0712], ["O", 0.274, 0.1925, 0.6152], ["O", 0.4039, 0.8098, 0.4077], ["O", 0.9199, 0.4673, 0.9849], ["O", 0.0439, 0.2074, 0.3198], ["O", 0.6864, 0.9231, 0.2032], ["O", 0.0009, 0.0267, 0.4439], ["O", 0.1037, 0.2471, 0.7536], ["O", 0.3325, 0.4138, 0.355], ["O", 0.1148, 0.5308, 0.0704], ["O", 0.7569, 0.4951, 0.3564], ["O", 0.492, 0.1762, 0.6753], ["O", 0.8469, 0.2632, 0.7181], ["O", 0.4447, 0.3846, 0.634], ["Si", 0.1908, 0.2895, 0.8632], ["O", 0.8768, 0.9588, 0.0799], ["Si", 0.4048, 0.469, 0.0359], ["Si", 0.0207, 0.9605, 0.7359], ["Si", 0.2682, 0.5382, 0.3696], ["O", 0.7156, 0.5467, 0.9772], ["O", 0.0567, 0.2152, 0.5501], ["Si", 0.1281, 0.785, 0.5813], ["Si", 0.4056, 0.8707, 0.2807], ["O", 0.8294, 0.6148, 0.1578], ["O", 0.7725, 0.7114, 0.3442], ["O", 0.3266, 0.5756, 0.7171], ["O", 0.7977, 0.4172, 0.5834], ["O", 0.2997, 0.0187, 0.0659], ["O", 0.7425, 0.3299, 0.9526], ["O", 0.2728, 0.8949, 0.2553], ["O", 0.3543, 0.0224, 0.7531], ["O", 0.4606, 0.7049, 0.5819], ["Mg", 0.2223, 0.6541, 0.1067], ["Mg", 0.8688, 0.9668, 0.5351], ["O", 0.4755, 0.9828, 0.306], ["O", 0.4827, 0.4352, 0.9282], ["Si", 0.0604, 0.5378, 0.5036], ["O", 0.1214, 0.0384, 0.677], ["Mg", 0.3719, 0.0439, 0.9133], ["O", 0.3041, 0.5808, 0.496], ["Mg", 0.9851, 0.3317, 0.6568], ["Mg", 0.6306, 0.9352, 0.3522], ["Si", 0.7469, 0.7399, 0.4747], ["Mg", 0.5909, 0.3016, 0.9175], ["O", 0.028, 0.9503, 0.8661], ["O", 0.69, 0.0849, 0.0647], ["O", 0.863, 0.2005, 0.4385], ["O", 0.0856, 0.4553, 0.6088], ["Mg", 0.5821, 0.8616, 0.0839], ["Si", 0.1475, 0.1493, 0.2518], ["O", 0.7424, 0.0177, 0.4398], ["Si", 0.1439, 0.1659, 0.65], ["Si", 0.7495, 0.6013, 0.2685], ["O", 0.5069, 0.6183, 0.3708]]}, "structure_after_r2scan": {"lattice_angstrom": [[11.895, 0.189, 0.071], [0.189, 12.282, -0.086], [0.071, -0.086, 11.431]], "sites_fractional": [["Mg", 0.3299, 0.8939, 0.5722], ["O", 0.7349, 0.631, 0.5318], ["Mg", 0.1877, 0.5202, 0.7547], ["O", 0.9296, 0.5219, 0.4858], ["O", 0.1447, 0.8127, 0.0843], ["O", 0.4582, 0.7926, 0.1835], ["O", 0.468, 0.4589, 0.1765], ["Si", 0.0602, 0.4908, 0.9755], ["O", 0.397, 0.0286, 0.5189], ["Mg", 0.4643, 0.6307, 0.209], ["O", 0.6323, 0.2525, 0.5469], ["O", 0.112, 0.012, 0.1865], ["O", 0.5178, 0.9838, 0.9521], ["O", 0.6329, 0.34, 0.7427], ["Si", 0.7731, 0.9871, 0.1377], ["O", 0.8393, 0.8194, 0.5259], ["O", 0.1042, 0.5736, 0.8827], ["O", 0.8256, 0.4556, 0.7706], ["O", 0.1756, 0.864, 0.494], ["O", 0.634, 0.6125, 0.1679], ["O", 0.1992, 0.2134, 0.1467], ["O", 0.4118, 0.2518, 0.2349], ["O", 0.287, 0.6174, 0.2706], ["O", 0.617, 0.8076, 0.4675], ["O", 0.8983, 0.0198, 0.6974], ["Mg", 0.4159, 0.4491, 0.7869], ["Si", 0.4422, 0.3713, 0.2779], ["O", 0.275, 0.1903, 0.9084], ["Mg", 0.0055, 0.8802, 0.0113], ["Si", 0.7935, 0.5209, 0.4769], ["Si", 0.3801, 0.0955, 0.6394], ["O", 0.5542, 0.3751, 0.3596], ["Si", 0.599, 0.0877, 0.9581], ["O", 0.8204, 0.0781, 0.2333], ["O", 0.137, 0.5125, 0.4052], ["O", 0.4468, 0.2244, 0.4556], ["Si", 0.9884, 0.1599, 0.4289], ["Si", 0.8071, 0.4533, 0.9177], ["O", 0.6474, 0.1807, 0.3324], ["O", 0.6575, 0.138, 0.842], ["O", 0.076, 0.6705, 0.5549], ["Mg", 0.3385, 0.3283, 0.5248], ["Mg", 0.8038, 0.1322, 0.776], ["O", 0.517, 0.1909, 0.0041], ["Si", 0.7593, 0.3689, 0.688], ["O", 0.6615, 0.759, 0.9987], ["O", 0.365, 0.5936, 0.0475], ["O", 0.2671, 0.3837, 0.7942], ["Si", 0.7103, 0.6496, 0.0462], ["O", 0.2527, 0.7577, 0.6537], ["Mg", 0.3872, 0.1115, 0.3567], ["O", 0.2261, 0.0964, 0.3477], ["O", 0.0421, 0.8489, 0.6802], ["Mg", 0.1675, 0.3652, 0.1232], ["Si", 0.7684, 0.1188, 0.3565], ["Si", 0.5044, 0.7304, 0.4584], ["Si", 0.2086, 0.9205, 0.1286], ["Si", 0.3439, 0.6561, 0.6248], ["Mg", 0.1384, 0.9583, 0.3708], ["O", 0.3133, 0.3779, 0.0544], ["O", 0.1096, 0.3577, 0.9532], ["Si", 0.5733, 0.258, 0.4196], ["Si", 0.5434, 0.2798, 0.6528], ["Mg", 0.3609, 0.2212, 0.0691], ["O", 0.2694, 0.1884, 0.6116], ["O", 0.4042, 0.8179, 0.4154], ["O", 0.9274, 0.4756, 0.9739], ["O", 0.0422, 0.2, 0.3063], ["O", 0.6719, 0.9215, 0.1983], ["O", 0.9999, 0.0301, 0.4436], ["O", 0.1059, 0.251, 0.7576], ["O", 0.3349, 0.421, 0.3685], ["O", 0.1102, 0.516, 0.1044], ["O", 0.7679, 0.513, 0.3367], ["O", 0.4779, 0.1721, 0.6923], ["O", 0.8454, 0.2644, 0.6896], ["O", 0.4503, 0.3759, 0.6353], ["Si", 0.2011, 0.2917, 0.8633], ["O", 0.8743, 0.9141, 0.0895], ["Si", 0.407, 0.4683, 0.0441], ["Si", 0.019, 0.9693, 0.7422], ["Si", 0.2682, 0.5442, 0.381], ["O", 0.7213, 0.5552, 0.9466], ["O", 0.052, 0.2196, 0.5452], ["Si", 0.1276, 0.7859, 0.5919], ["Si", 0.3996, 0.8701, 0.2809], ["O", 0.825, 0.6353, 0.1307], ["O", 0.7674, 0.7231, 0.331], ["O", 0.3398, 0.5791, 0.7335], ["O", 0.7537, 0.4228, 0.5588], ["O", 0.2928, 0.978, 0.045], ["O", 0.7586, 0.3399, 0.9501], ["O", 0.2643, 0.8856, 0.2575], ["O", 0.3455, 0.0036, 0.7302], ["O", 0.4605, 0.7158, 0.5951], ["Mg", 0.2143, 0.6456, 0.1114], ["Mg", 0.8682, 0.9671, 0.5339], ["O", 0.4646, 0.9822, 0.2935], ["O", 0.4905, 0.4305, 0.936], ["Si", 0.0573, 0.5442, 0.5187], ["O", 0.1154, 0.0453, 0.6772], ["Mg", 0.3572, 0.0279, 0.901], ["O", 0.3055, 0.5895, 0.5093], ["Mg", 0.988, 0.3461, 0.6749], ["Mg", 0.6187, 0.9422, 0.3557], ["Si", 0.748, 0.749, 0.4699], ["Mg", 0.6067, 0.3038, 0.9275], ["O", 0.0336, 0.964, 0.8779], ["O", 0.7087, 0.059, 0.0377], ["O", 0.8564, 0.1973, 0.4261], ["O", 0.0888, 0.4654, 0.6279], ["Mg", 0.5673, 0.8692, 0.0716], ["Si", 0.1481, 0.135, 0.2396], ["O", 0.7381, 0.019, 0.4404], ["Si", 0.1373, 0.1679, 0.6468], ["Si", 0.7496, 0.6169, 0.2495], ["O", 0.5157, 0.6293, 0.3753]]}, "run_times": ["r²SCAN and HSE06 on the channel's crystal in our DFT code (8 atoms): 26 s on 16 vCPUs (Intel Xeon).", "melt, quench and vibrations of the glass with PET-MAD, 6 runs (117 atoms): 1,470 to 2,475 s each on 4 vCPUs (AMD EPYC, Intel Xeon).", "r²SCAN relaxation of the glass in our DFT code, 6 runs (117 atoms): 83 to 596 s each on 16 vCPUs (AMD EPYC, Intel Xeon).", "levels of the glass in our DFT code, once with HSE06 and twice with dielectric-dependent PBE0, 6 runs (117 atoms): 192 to 571 s each on 16 vCPUs (AMD EPYC, Intel Xeon).", "melt and quench of the insulator on the channel with PET-MAD, 10 runs (234 atoms): 640 to 1,475 s each on 16 vCPUs (AMD EPYC, Intel Xeon).", "r²SCAN relaxation of the stack in our DFT code, 10 runs (234 atoms): 103 to 280 s each on 16 vCPUs (AMD EPYC, Intel Xeon)."]}